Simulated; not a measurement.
{"formula": "Y6Au5Sn", "space_group": "Cmmm", "property": "orbital make-up of the electronic states", "method": {"name": "r²SCAN, with Löwdin's projections of the states", "program": "our DFT code", "known_error": "In our tests on 61 crystals, our DFT code and VASP agreed within 0.05 eV on a centre and 1 point on a share nine times in ten, but another choice of orbitals often changes a share by 10 to 60% of itself, and typically moves a centre by 0.1 eV, or by 0.3 for an early metal's d and 0.7 for a metal's p."}, "notes": ["Our DFT code projects the states on free atoms' orbitals, made orthogonal by Löwdin's method, and our own script averages over energy, so counts and shares are approximate.", "A shell's centre is the mean energy of the middle 80% of its filled states, over all its element's atoms, and its marks are the means around their 10% and 90% points. Its count includes its share of the bonds, so a formally empty shell has one too.", "Energies are from the Fermi level, and states are counted down to −12 eV, or −17 for Y 4d, Sn 5s and Sn 5p. A shell may have gaps between its marks, so its centre is a mean and needn't be a level. Weight in a distant band can pull a mark far out, and the centre too.", "Densities of states are of both spins, and are converged to about 5%, except beside narrow peaks and in dips. Those at the Fermi level are averaged over about 0.1 eV, so beside a steep edge they take in its tail.", "The rest of the states lies in shells that aren't named, such as most elements' outer s, or in no orbital, as between the atoms. Most metals' empty p shells aren't projected on, so their neighbours' counts and shares take in part of that weight.", "The d shell of Y is wide enough to take in part of the neighbours' states, so its weight in the filled states and at the Fermi level can be too high.", "These states are calculated without spin–orbit coupling, which would split Au 5d and Sn 5p."], "structure": {"cell": {"a": 5.1, "b": 15.34, "c": 7.268}, "sites": [["Y", "4k", 0, 0, 0.2412], ["Y", "8n", 0, 0.3295, 0.2457], ["Au", "2b", 0.5, 0, 0], ["Au", "4i", 0, 0.1659, 0], ["Au", "4j", 0, 0.1636, 0.5], ["Sn", "2c", 0.5, 0, 0.5]], "relaxed_in": "r²SCAN", "starting_structure": "a calculated one from the Alexandria database"}, "values": {"filled_shells": {"Y 4d": {"electrons_per_atom": 2.1, "centre_eV": -2.66, "lower_mark_eV": -5.7, "upper_mark_eV": -0.4}, "Au 5d": {"electrons_per_atom": 9.6, "centre_eV": -5.04, "lower_mark_eV": -5.6, "upper_mark_eV": -4.2}, "Sn 5s": {"electrons_per_atom": 1.4, "centre_eV": -7.84, "lower_mark_eV": -8.6, "upper_mark_eV": -4.2}, "Sn 5p": {"electrons_per_atom": 3.3, "centre_eV": -2.46, "lower_mark_eV": -5.3, "upper_mark_eV": -0.8}}, "states_at_the_fermi_level_per_eV_per_atom": 0.55, "mean_states_per_eV_per_atom_in_ranges_from_the_fermi_level": {"−1.5 to 0 eV": 0.52, "−0.3 to 0 eV": 0.49, "0 to 0.3 eV": 0.64, "0 to 1.5 eV": 0.9}, "shares_at_the_fermi_level_percent": {"Y 4d": 66, "Au 5d": 6, "Sn 5p": 4, "the rest": 24}, "states_at_the_fermi_level_per_eV_per_atom_of_its_element": {"Y 4d": 0.73, "Au 5d": 0.078, "Sn 5s": 0.026, "Sn 5p": 0.25}}, "ground_state": {"method": "r²SCAN", "program": "our DFT code", "energy_above_hull_meV_per_atom": 65, "magnetic_order": "none"}, "notes_on_the_results": {"notes": ["Within 1.5 eV of the Fermi level the density of states, per eV and atom and averaged over about 0.1 eV, is highest (1.26) at +1.35 eV. Within 1.5 eV of the Fermi level it is lowest (0.42) at the lower end of that range."]}, "run_times": {"this_property": ["Our DFT code, r²SCAN single point with density of states (12 atoms, 320 k-points, 1,764-point k-mesh for the density of states): 33 s on 16 vCPUs (AMD EPYC)."]}}